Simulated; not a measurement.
{"formula": "BeTe", "space_group": "P4_2/mnm", "property": "refractive index and optical absorption", "method": {"name": "r²SCAN by independent particles, moved to HSE06's gap, without excitons, local fields, phonons or spin–orbit coupling", "program": "dft", "known_error": "In our tests on 54 crystals with direct gaps over 1.2 eV, it missed the refractive index measured below the gap by 3% on average, while Abbe numbers were about a quarter too high, and absorption near the edge was often only half the measured."}, "notes": ["If p, d or f levels of Te form a band edge, spin–orbit coupling mixes them, which can brighten a weak or forbidden transition, though not one that parity forbids, and can shrink the spread between polarisations.", "The onsets share the error of HSE06's gap. In our tests on 150 semiconductors to which it gave 1 to 4 eV, HSE06 missed the measured gap by 0.3 eV on average, and was up to about 1 eV too narrow in ionic ones.", "The remaining notes are on the crystal's structure and ground state.", "The gap in r²SCAN is typically 20 to 30% too narrow, by our tests.", "With spin–orbit coupling a gap in r²SCAN is usually too narrow, so it needn't be nearer the real one than the gap without."], "caution": "Some of these results are doubtful; see the notes after them.", "structure": {"cell": {"a": 6.883, "c": 4.013}, "sites": [["Be", "4f", 0.1694, 0.1694, 0], ["Te", "4g", 0.1902, 0.8098, 0]], "relaxed_in": "r²SCAN", "starting_structure": "a calculated one from the Alexandria database"}, "values": {"refractive_index_at_long_wavelengths": 2.55, "electronic_permittivity": 6.49, "refractive_index_at_589_nm": 2.69, "refractive_index_at_589_nm_by_polarisation": {"across c": 2.72, "along c": 2.65}, "birefringence_at_long_wavelengths": 0.049, "birefringence_at_589_nm": 0.07, "abbe_number": 15, "onset_of_direct_absorption_at_1_per_μm_eV": 3.68, "onset_above_band_gap_eV": 1.01, "onset_of_direct_absorption_at_10_per_μm_eV": 4.36, "direct_absorption_at_589_nm_per_μm": 0, "efficiency_of_an_ideal_solar_cell_0.5_μm_thick_by_direct_absorption_percent": 0.8}, "measured": ["Measured on BeTe (zinc blende, F-43m): electronic permittivity 7 (298 K, infrared reflection).", "Measured on BeTe (F-43m): refractive index 2.65 (at 589 nm)."], "ground_state": {"method": "r²SCAN", "program": "dft", "energy_above_hull_meV_per_atom": 70, "magnetic_order": "none"}, "notes_on_the_results": {"notes": ["Every transition is moved up by 0.35 eV, which makes the least direct gap 2.94 eV, as in HSE06. The band gap in HSE06 is 2.67 eV, and without phonons nothing is absorbed between the two.", "The transition across r²SCAN's least direct gap, at Γ, is weak: its Kane energy 2|p|²/m is 0.15 eV, as a mean over polarisations (0.22 across c and 0.00 along c). That is summed over the 2 transitions within about 0.03 eV of the lowest. The first transition at that point whose mean Kane energy is 1 eV or more lies 1.30 eV higher.", "Direct absorption that is under 1 per μm, but can still matter in a thick piece, begins at the least direct gap of 2.94 eV.", "Some polarisation reaches 1 per μm at 3.62 eV, and at 4.02 eV all of them do, a spread of 0.40 eV. By axis, it is first reached at 3.62 eV across c and 4.02 eV along c.", "Up to 10 eV, the mean ε₂, smoothed by 0.1 eV, has a peak of 23 at 5.8 eV.", "Sunlight (AM1.5G) offers 4.3 mA/cm² above the band gap of 2.67 eV, of which a film 500 nm thick on a mirror, with no reflection at its front, absorbs 0.4 by direct transitions. With only the radiative loss of a perfect absorber with that gap, a film's efficiency would be 0.8%.", "Spin–orbit coupling, which is left out, narrows the least direct gap by 0.32 eV, and may move the onsets by as much. The Abbe number would be lower, with the edge so near to blue light. A solar cell's efficiency could be far from this one.", "The remaining notes are on the crystal's structure and ground state.", "The crystal lies 70 meV per atom above another structure of this formula, one from the Materials Project in space group F-43m."]}, "run_times": {"this_property": ["HSE06 single point with band energies (8 atoms, 54 k-points, bands at 3 k-points): 16 s on 16 vCPUs (AMD EPYC).", "r²SCAN single point with independent-particle optics, 2 runs (8 atoms, 80 k-points): 7 s (1 k-point for the optics, 17 empty bands) and 2.0 min (36 empty bands, k·p interpolation between the k-points) on 4 vCPUs (AMD EPYC).", "Together these used 13 vCPU-minutes."]}}